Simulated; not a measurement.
{"film": "amorphous In–Ga–Zn oxide (In:Ga:Zn = 5:1:3)", "defect": "an added water molecule", "series": "Water molecules in amorphous In–Ga–Zn oxide (In:Ga:Zn = 5:1:3), from site to site", "method": "Plane-wave PAW DFT in our DFT code, at the one k-point (¼, ¼, ¼) and at the film's own fixed lattice. r²SCAN found the structures, with the middle of a smooth cutoff at 330 eV in the searches and then at 540 eV. HSE06, DD-PBE0 and HISS are single points at those structures, at 510 eV. DD-PBE0 has 1/ε∞ = 0.255 of exact exchange, by the film's calculated ε∞, and HISS is a double range-separated hybrid. An even number of electrons was relaxed without spin, and then tested for a lower magnetic state in r²SCAN, but not in the hybrids. \"HSE06, relaxed\" is no single point, but has each structure converged again in HSE06. At each charge DFT relaxed starting structures about the site. Where a first round of those gave a form of the wanted sort, with an even number of electrons, a learned potential proposed more. The lowest form of that sort was taken, which needn't be the lowest in the cell. Where hops were searched, it then settled, step by step, into any lower minimum that it reaches with its charge kept, either over less than 0.2 eV or, if that minimum is no hop away, by a way no higher than its lowest hop. The film wasn't annealed about it. Only the neutral molecule was searched, whole or split into two hydroxyls. For those, each H in turn was also tried on every O within 6 Å of the chosen one, so they needn't be neighbours. The first starts lay within about 3.5 Å of the chosen O, and were followed wherever they relaxed to. No dispersion correction was added, which would lower a molecule's energy in the film. Its turning and rattling are treated as harmonic vibrations, which is crude in a wide void. A formation energy counts from the free molecule at rest. The edges are from a 2×2×2 mesh through Γ. Electrons that spread over more than a quarter of the atoms are the band's, and give no value. Atoms' charges and spins, lengths and harmonic wavenumbers are r²SCAN's, the last with all but the defect's own atoms held. A free energy adds the ideal gases, those atoms' modes and an O₂'s spin states, less the chosen O's three modes for each O of the film that those atoms include or replace, and no other change in the film's vibrations or edges. To see whether the glass itself had relaxed, each of r²SCAN's forms was undone and relaxed, which can miss a gain. A form one hop away wasn't, and may include one. It's the end of a hop that was recorded, and others may end lower. In, Ga and Zn count as bonded to O, F or N within 2.65, 2.35 and 2.5 Å, and to Cl within 0.35 more. Two anions are bonded within 2.1 Å, or 2.3 with Cl. A metal's count of O leaves out an added O₂. Its bond to O is broken or made if it passes that length by 0.15 Å on both sides. Coordinates are in Å from the middle of the defect's anions, or from the O that has most of a lone hole, as are a form's distances to the chosen site and to other forms. The film's change leaves out any atom that is added or taken out, with its bonds.", "film's_making": "The film is modelled by 6 cubic, periodic and stoichiometric cells of 168 atoms, with no surface and no hydrogen of their own. A learned potential cooled each from a melt, at 10 K/ps from 1,900 to 700 K, at no pressure. 2 more of this film's cells were dropped for beginning to crystallise. r²SCAN relaxed the cells to zero pressure, though a cube keeps a shear stress of about 1 GPa, and aged them: it put a vacancy (neutral, and +2) or a proton at each O, or a hydride beside each metal atom, relaxed, undid that and relaxed again, and kept any form that was over 0.04 eV lower with no O–O or metal–metal bond. A wider search can still find lower ones. A sputtered or ALD film isn't made so, and its structure may differ.", "known_errors": "At 30 sites of ten such defects in three compositions, r²SCAN's search was repeated with up to twice the starts and other random shakes. Of their 55 forms, 51 kept their energy within 0.05 eV. The other four differed by 0.3 to 0.5 eV (20 to 35% of r²SCAN's mean gap), two each way, so a search can miss a lower form. In cells four times as large, relaxed again in r²SCAN at the lower cutoff and with no new search, 55 formation energies moved by 0.13 eV, and 39 levels by 0.12 (root mean squares; both about 9% of that gap). Those of charged added O, of two holes and of two trapped electrons moved by up to 0.5. At the same structures, 16 r²SCAN levels differed in VASP by 0.04 eV, and 47 formation energies by 0.08 (root mean squares; 3 and 6% of that gap).", "lab_check": "No energy or level of this defect in an amorphous film was compared with a measurement, so those and their trends with composition are unchecked. In crystals, the enthalpies of making Zn(OH)₂, GaOOH and In(OH)₃ from their metals' oxides and water vapour were compared with measured ones, at 298 K and with r²SCAN's harmonic modes. HSE06's were 20% off (0.14 eV for each H₂O; a root mean square), within our bar of 0.2 eV, DD-PBE0's 19%, HISS's 18% and r²SCAN's 6%. HSE06's changes between metals were off by 97% of the measured changes (0.2 eV), which misses our bar of 50%, mostly as it binds GaOOH's water too weakly. The other hybrids' were about as far off, and r²SCAN's by 25%.", "cell": {"atoms": "In40 Ga8 Zn24 O96", "side_Å": 12.89, "film's_density_g/cm³": 6.31}, "site": "cell 1, site 89, an O that was chosen beside its cell's widest void", "cell's_gap_eV": {"r²SCAN": 1.08, "HSE06": 2.11, "DD-PBE0": 2.85, "HISS": 3.04, "HSE06, relaxed": 2.16}, "charges": [{"charge": "0", "starting_structures": "181", "it_is": "two hydroxyls", "its_anions": [{"atom": "O", "its_metals_(and_how_many_O_each_has)": "Zn at 1.93 Å (5 O), In at 2.14 Å (6 O)", "Bader_charge_e": -1.28}, {"atom": "O", "its_metals_(and_how_many_O_each_has)": "In at 2.18 Å (6 O), Zn at 2.22 Å (6 O), In at 2.25 Å (6 O)", "Bader_charge_e": -1.25}], "hydrogen": [{"nearest_O_Å": 0.979, "next_O_Å": 1.97, "between_those_O_Å": 2.95, "nearest_O's_metals": "In at 2.18 Å (6 O), Zn at 2.22 Å (6 O), In at 2.25 Å (6 O)", "other_H_Å": 7.507, "Bader_charge_e": 0.58}, {"nearest_O_Å": 0.981, "next_O_Å": 1.67, "between_those_O_Å": 2.62, "nearest_O's_metals": "Zn at 1.93 Å (5 O), In at 2.14 Å (6 O)", "other_H_Å": 7.507, "Bader_charge_e": 0.6}], "from_the_chosen_site_Å": 5.99, "film's_change": {"furthest_move": "O by 0.54 Å", "move_over_0.5_Å": "1 O and 2 Zn", "bonds_broken": "1 In–O and 1 Zn–O", "bonds_made": "1 Zn–O"}, "its_own_atoms'_wavenumbers_cm⁻¹": [3451, 3329, 1130, 1049, 892, 802, 492, 442, 429, 300, 297, 183], "formation_energy_eV": {"r²SCAN": -0.75, "HSE06": -0.52, "DD-PBE0": -0.54, "HISS": -0.71, "HSE06, relaxed": -0.51}, "to_add_for_a_free_energy_eV": {"against": "0.01 bar of H₂O", "100 °C": 0.86}, "lowest_form_of_the_other_sort": {"it_is": "a whole molecule", "its_anions": [{"atom": "O", "its_metals_(and_how_many_O_each_has)": "Zn at 2.18 Å (6 O), In at 2.24 Å (7 O)", "Bader_charge_e": -1.3}], "hydrogen": [{"nearest_O_Å": 1.058, "next_O_Å": 1.37, "between_those_O_Å": 2.43, "nearest_O's_metals": "Zn at 2.18 Å (6 O), In at 2.24 Å (7 O)", "other_H_Å": 1.697, "Bader_charge_e": 0.64}, {"nearest_O_Å": 0.997, "next_O_Å": 1.65, "between_those_O_Å": 2.57, "nearest_O's_metals": "Zn at 2.18 Å (6 O), In at 2.24 Å (7 O)", "other_H_Å": 1.697, "Bader_charge_e": 0.63}], "from_the_chosen_site_Å": 2.62, "film's_change": {"furthest_move": "O by 0.55 Å", "move_over_0.5_Å": "1 O", "bonds_broken": "1 Zn–O", "bonds_made": "1 Zn–O"}, "its_own_atoms'_wavenumbers_cm⁻¹": [3084, 2017, 1574, 1223, 942, 928, 453, 348, 198], "formation_energy_eV": {"r²SCAN": -0.43, "HSE06": -0.16, "DD-PBE0": -0.18, "HISS": -0.27, "HSE06, relaxed": -0.15}, "to_add_for_a_free_energy_eV": {"against": "0.01 bar of H₂O", "100 °C": 0.83}}}], "two_hydroxyls_over_the_whole_molecule_eV": {"r²SCAN": -0.32, "HSE06": -0.36, "DD-PBE0": -0.36, "HISS": -0.44, "HSE06, relaxed": -0.37}, "note_on_the_runs": "A run of rough relaxations has up to four, with the time of all and the steps of the longest.", "run_times": ["rough r²SCAN relaxations of a search, in our DFT code, 48 runs (168 to 171 atoms): 281 to 1,478 s each on 4 vCPUs (AMD EPYC, Intel Xeon).", "relaxations with a learned potential, and not DFT (171 atoms): 8 s on one shared H100.", "r²SCAN relaxation and single point, in our DFT code, 4 runs (168 to 171 atoms): 150 to 317 s each on 8 vCPUs (AMD EPYC, Intel Xeon).", "single points in HSE06, DD-PBE0, HISS, with the search for lower states, in our DFT code, 2 runs (171 atoms): 43 to 65 s each on one H100.", "HSE06 relaxation and single point, in our DFT code, 2 runs (171 atoms): 26 to 31 s each on one H100.", "r²SCAN force constants by finite differences, in our DFT code, 3 runs (168 to 171 atoms): 173 to 1,711 s each on 8 vCPUs (AMD EPYC, Intel Xeon).", "the molecule H₂O in each method, with its modes, in our DFT code (3 atoms): 270 s on 8 vCPUs (AMD EPYC).", "rough r²SCAN relaxations of a search, in our DFT code (168 atoms): 58 s on 8 vCPUs (AMD EPYC).", "r²SCAN relaxation and single point, in our DFT code (168 atoms): 18 s on one H200.", "single points in HSE06, DD-PBE0, HISS, with the search for lower states, in our DFT code (168 atoms): 40 s on one H200.", "HSE06 relaxation and single point, in our DFT code (168 atoms): 23 s on one H200.", "single points in r²SCAN, HSE06, DD-PBE0, HISS, with the search for lower states, in our DFT code (168 atoms): 125 s on one H100.", "single points in HSE06, with the search for lower states, in our DFT code (168 atoms): 44 s on one H200."]}